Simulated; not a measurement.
{"formula": "Ba3MgIn3", "space_group": "C2/m", "property": "relaxed structure and formation energy", "method": {"name": "r²SCAN", "program": "dft", "known_error": "On alloys and other crystals with few anions or none in our tests, it missed measured formation enthalpies by 0.05 eV per atom and volumes by 1.5% on average. Its competing phases and elements may have used any of our builds. Put on one zero, their energies agreed within 0.13 meV per atom in nine of ten, but about one magnetic run in fifty ended in another state."}, "notes": ["A learned potential took the relaxation's first steps, and DFT finished it. No distortion of lower symmetry was looked for, except any that an order of spins or orbitals brings, so the crystal may be unstable against one.", "The hull is built from a list of measured and predicted phases of these elements, in the same method. Most of those were relaxed by a learned potential and then loosely by DFT, which in a few left the potential's cell as it was.", "The states at the Fermi level are averaged over about 0.1 eV.", "A label such as Ba1 counts that element's sites, in the structure's order.", "The formation energy is relative to bcc Ba, hcp Mg and tetragonal In.", "Our list of phases has no other structure of this formula, so none was compared."], "values": {"formation_energy_eV_per_atom": -0.478, "energy_above_hull_meV_per_atom": 41, "cohesive_energy_eV_per_atom": 2.62, "band_gap_eV": 0.0, "states_at_fermi_level_per_eV_per_atom": 0.94, "unenhanced_sommerfeld_coefficient_mJ_per_K2_per_mol_of_atoms": 2.23, "density_g_per_cm3": 4.86, "volume_Å3_per_atom": 38.14, "magnetic_order": "none", "dimensions_of_bonding": 3, "is_polar": false, "nearest_neighbours_Å": {"In–In": 2.91, "Mg–In": 3.04, "Ba–Mg": 3.6, "Ba–In": 3.66}, "neighbours": {"Ba1": "6 In at 3.66 to 3.75 Å, 2 Mg at 4.06 Å and 6 Ba at 4.28 to 4.60 Å", "Ba2": "7 In at 3.66 to 3.83 Å and 6 Ba at 4.28 to 4.60 Å", "Ba3": "4 Mg (2 at 3.60, 1 at 3.66 and 1 at 3.81 Å), 7 In (2 at 3.69, 3 at 3.80 and 2 at 3.93 Å) and 3 Ba (2 at 4.39 and 1 at 4.40 Å)", "Mg": "4 In (1 at 3.04, 2 at 3.06 and 1 at 3.21 Å) and 6 Ba at 3.60 to 4.06 Å", "In1": "1 In at 2.94 Å, 3 Mg (2 at 3.06 and 1 at 3.21 Å) and 6 Ba at 3.67 to 3.93 Å", "In2": "1 In at 2.91 Å, 1 Mg at 3.04 Å and 7 Ba (2 at 3.66, 1 at 3.68 and 4 at 3.80 Å)", "In3": "2 In at 2.91 and 2.95 Å (119° apart) and 7 Ba at 3.66 to 3.83 Å"}, "lowest_mixture_of_other_formulas": [{"formula": "BaIn", "space_group": "Cmcm", "share_of_atoms": 0.571, "formation_energy_eV_per_atom": -0.579, "structure_is_from": "the Materials Project"}, {"formula": "BaMgIn", "space_group": "P4/nmm", "share_of_atoms": 0.429, "formation_energy_eV_per_atom": -0.439, "structure_is_from": "Alexandria"}], "energy_above_that_mixture_meV_per_atom": 41}, "structure": {"cell": {"a": 12.359, "b": 5.346, "c": 17.135, "beta": 109.38}, "sites": [["Ba", "4i", 0.0239, 0, 0.2671], ["Ba", "4i", 0.1817, 0, 0.575], ["Ba", "4i", 0.3427, 0, 0.8824], ["Mg", "4i", 0.34, 0, 0.0954], ["In", "4i", 0.0883, 0, 0.9598], ["In", "4i", 0.3221, 0, 0.2683], ["In", "4i", 0.4805, 0, 0.5803]], "relaxed_in": "r²SCAN", "before_relaxation": {"source": "a calculated one from the Alexandria database", "space_group": "C2/m", "cell": {"a": 12.42, "b": 5.352, "c": 17.201, "beta": 109.62}, "sites": [["Ba", "4i", 0.0241, 0, 0.2677], ["Ba", "4i", 0.1811, 0, 0.575], ["Ba", "4i", 0.343, 0, 0.8818], ["Mg", "4i", 0.3403, 0, 0.0946], ["In", "4i", 0.0889, 0, 0.9592], ["In", "4i", 0.3197, 0, 0.2671], ["In", "4i", 0.4778, 0, 0.5801]]}}, "notes_on_the_results": {"notes": ["The relaxed crystal is itself among the listed phases, one from Alexandria.", "Weak moments appear on a coarse mesh of k-points, but the finest leaves only a net 0.34 μB in its cell of 14 atoms, which counts as a trace."]}, "run_times": {"relaxation_and_ground_state": ["The learned potential PET-MAD, first guess at the structure, which DFT may not use (14 atoms): 14 s on 4 vCPUs (Intel Xeon).", "r²SCAN single point (14 atoms, 25 k-points, spin-polarised): 48 s on 4 vCPUs (AMD EPYC).", "r²SCAN single point, 3 runs (14 atoms, 80 k-points, light settings): from 8 s to 20 s (spin-polarised) on 16 vCPUs (AMD EPYC), summing to 38 s.", "r²SCAN relaxation, 2 runs (14 atoms, spin-polarised): 2.0 min (189 k-points, 4 steps) and 2.1 min (98 k-points, 9 steps) on 16 vCPUs (AMD EPYC).", "r²SCAN single point with band energies (14 atoms, 120 k-points, bands at 157 k-points): 41 s on 16 vCPUs (AMD EPYC).", "Together these used 92 vCPU-minutes."]}}